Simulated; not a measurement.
{"formula": "Mn2CoGe", "space_group": "Imm2", "property": "vacancy", "of": {"defect": "Mn vacancy", "site": ["Mn", "2b", 0, 0.5, 0.2505], "charge": 0}, "method": {"name": "r²SCAN supercell, relaxed in a fixed cell", "program": "dft", "known_error": "In 25 pure metals the vacancy's energy was 0.3 eV from the measured one on average and up to 1.1 eV off; no alloy or metallic compound was checked, and of magnetic compounds only two oxides, whose O vacancies were 0.3 and 0.9 eV too high."}, "notes": ["It is in an antiferromagnetic supercell of 64 atoms that repeats every 10.4 Å.", "In the compound the chemical potential of Mn is at most its element's, and wherever it is lower, the vacancy costs less by as much.", "An element's sites are numbered in the order in which the structure lists them.", "The remaining notes are on the crystal's structure and ground state.", "r²SCAN puts the magnetic metals Cr, Fe and Co too low in energy beside many of their compounds, so one that has been made can seem unstable, most of all where that element is among its competing phases.", "r²SCAN can give a metal moments that are too large, or that the real one lacks, and can choose the wrong order.", "r²SCAN's large moments on Mn made several metals' volumes over 5% too large in our tests."], "caution": "The crystal's structure or ground state is in some doubt; see the notes after the results.", "structure": {"cell": {"a": 3.331, "b": 3.972, "c": 7.922}, "sites": [["Mn", "2a", 0, 0, 0], ["Mn", "2b", 0, 0.5, 0.2505], ["Co", "2a", 0, 0, 0.5023], ["Ge", "2b", 0, 0.5, 0.7566]], "relaxed_in": "r²SCAN", "starting_structure": "a calculated one from the Materials Project"}, "values": {"formation_energy_with_its_atom_put_in_its_element_eV": 0.71, "the_same_with_no_atom_moved_eV": 0.95, "element_as": "antiferromagnetic δ-Mn (space group Im-3m, lower in r²SCAN than its usual form)", "change_of_net_moment_muB": 3.3}, "ground_state": {"method": "r²SCAN", "program": "dft", "energy_above_hull_meV_per_atom": 92, "magnetic_order": "antiferromagnetic"}, "notes_on_the_results": {"notes": ["Of the sites that DFT relaxed, the cheapest is Mn2.", "Relaxing moves the nearest atoms: 4 Co by 0.03 Å outwards on average; 4 Mn by up to 0.14 Å inwards; 4 Ge by 0.09 Å inwards on average.", "A learned potential (PET-OMat) gave DFT its first guesses, and found no other low minimum by pushing the atoms around this vacancy. Also relaxed: Mn1, 0.21 eV higher (its largest move is Ge's 0.17 Å). That comparison is only on the relaxation's coarser k-points.", "The remaining notes are on the crystal's structure and ground state.", "The crystal's relaxation began in space group F-43m with 4 atoms in the primitive cell, and didn't keep that symmetry.", "Against the structure on which the magnetic orders were first compared, the lowest one's relaxation strains the crystal by up to 28.0%."]}, "run_times": {"this_property": ["The learned potential PET-OMat, relaxations of a supercell with a vacancy (63 atoms, 2 defect positions): 37 s on 16 vCPUs (AMD EPYC).", "r²SCAN relaxation in a fixed cell, 3 runs (16 k-points, spin-polarised): from 95 s (64 atoms, 4 steps) to 1.8 min (63 atoms, 5 steps) on 16 vCPUs (AMD EPYC), summing to 5.1 min.", "r²SCAN single point, 4 runs (spin-polarised): from 16 s (8 atoms, 1,536 k-points) to 6.1 min (63 atoms, 192 k-points) on 16 vCPUs (AMD EPYC), summing to 8.3 min.", "r²SCAN single point (8 atoms, 128 k-points, spin-polarised): 12 s on 4 vCPUs (AMD EPYC).", "Together these used 3.7 vCPU-hours.", "Its runs, timed or not, include those on the perfect crystal, but not any shared ones behind its element's energy."]}}